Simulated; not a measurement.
{"formula": "YVO2(SeO3)2", "space_group": "Aem2", "property": "surface energy and band edges", "of": {"face": "(1 0 2)", "terminations": ["half a plane of O, with O at 0.38 Å beneath it as cut", "half a plane of O, with 2 O at 0.44 Å and OSe2 at 0.61 Å beneath it as cut"]}, "method": {"name": "r²SCAN on a slab", "program": "dft"}, "notes": ["The cut leaves half of one plane on each side, and a face that ends in a whole plane can have very different values.", "The slab's two sides differ, so its energy and stress are their means, and any pair of numbers is in the order of the terminations.", "The slab is bare and stoichiometric. A learned potential (PET-OMat) chose its cut.", "The remaining notes are on the crystal's structure and ground state.", "The gap in r²SCAN is typically 20 to 30% too narrow, by our tests."], "caution": "Some of these results are doubtful; see the notes after them.", "structure": {"cell": {"a": 10.58, "b": 7.255, "c": 8.055}, "sites": [["Y", "4a", 0, 0, 0], ["V", "4b", 0.5, 0, 0.0095], ["Se", "4c", 0.2021, 0.25, 0.311], ["Se", "4c", 0.2738, 0.25, 0.8523], ["O", "4b", 0.5, 0, 0.2079], ["O", "4c", 0.1229, 0.25, 0.9269], ["O", "4c", 0.1375, 0.25, 0.5093], ["O", "4c", 0.4664, 0.25, 0.4711], ["O", "8d", 0.1122, 0.0697, 0.2433], ["O", "8d", 0.3242, 0.0626, 0.9665]], "relaxed_in": "r²SCAN", "starting_structure": "a measured one from the Crystallography Open Database", "slab": {"atoms": 120, "thickness_A": 18.8, "surface_cell": {"a": 7.25, "b": 11.89, "gamma": 107.8}}}, "values": {"mean_surface_energy_J_per_m2": null, "ionisation_energy_eV": null, "electron_affinity_eV": null}, "ground_state": {"method": "r²SCAN", "program": "dft", "energy_above_hull_meV_per_atom": 14, "magnetic_order": "none"}, "notes_on_the_results": {"notes": ["As cut, the slab seems to have an electric field inside, from a polar cut or from charge that passes between its sides, and it wasn't relaxed. Another termination of this face needn't have one. Such a field tilts a slab's levels, and makes its energy depend on its thickness. So its figures are unreliable, and none is given as a value.", "The cut breaks 4.9 Y–O (2.35 Å), 3.7 V–O (1.95 to 2.43 Å) and 1.2 Se–O (1.73 Å) bonds per nm², for the two new faces together."], "on_the_method": {"known_error": "None applies, since it gives no value."}}, "run_times": {"this_property": ["The learned potential PET-OMat, first guess at the structure, which DFT may not use (24 atoms): 14 s on 4 vCPUs (AMD EPYC).", "The learned potential PET-OMat, screening and relaxations of candidate slabs, 6 runs (at most 128 atoms): from 2.2 min (1 face) to 11 min (12 faces) on 16 vCPUs (AMD EPYC), summing to 28 min.", "r²SCAN single point, 31 runs: from 17 s (96 atoms, 2 k-points, cell with vacuum) to 8.8 min (120 atoms, 40 k-points, cell with vacuum) on 16 vCPUs (AMD EPYC), summing to 85 min.", "r²SCAN single point, 7 runs (24 atoms): from 16 s (40 k-points) to 42 s (54 k-points) on 4 vCPUs, summing to 3.8 min.", "r²SCAN relaxation in a fixed cell, 7 runs (cell with vacuum): from 94 s (144 atoms, 4 k-points, 9 steps) to 5.2 min (120 atoms, 25 k-points, 6 steps) on 16 vCPUs (AMD EPYC), summing to 22 min.", "r²SCAN single point with band energies, 3 runs (cell with vacuum): from 3.3 min (144 atoms, 6 k-points, bands at 14 k-points) to 7.5 min (120 atoms, 64 k-points, bands at 15 k-points) on 16 vCPUs (AMD EPYC), summing to 14 min.", "r²SCAN single point with band energies, 2 runs (24 atoms, bands at 1 k-point): 21 s (32 k-points) and 30 s (75 k-points) on 4 vCPUs (AMD EPYC).", "HSE06 single point with band energies (24 atoms, 75 k-points, bands at 1 k-point): 75 s on 16 vCPUs (AMD EPYC).", "HSE06 single point, 2 runs (96 atoms, 2 k-points, cell with vacuum): 1.7 to 1.9 min each on 16 vCPUs (AMD EPYC).", "Together these used 41 vCPU-hours.", "These runs were for 10 cuts of its faces together."]}}